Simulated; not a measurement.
{"formula": "Mn7CrO16", "space_group": "P2/m", "property": "band gap", "method": {"name": "HSE06, without phonons or spin–orbit coupling", "program": "dft", "known_error": "In our tests on 44 magnetic insulators of 3d metals, HSE06 missed the measured gap, mostly an edge of absorption, by 0.7 eV on average, and was usually too wide."}, "notes": ["Whether the gap is direct is left open, since the calculated cell is nearly 2 copies of a smaller one, whose bands it folds together.", "The remaining notes are on the crystal's structure and ground state.", "r²SCAN+U can choose the wrong magnetic order, or give one to a crystal that really has none."], "values": {"band_gap_eV": 2.2, "gap_type": null, "least_direct_gap_eV": null, "sizes_of_the_largest_moments_within_atomic_spheres_μB": {"Mn": 2.7, "Cr": 1.77}}, "structure": {"cell": {"a": 5.719, "b": 5.713, "c": 8.088, "beta": 90.11}, "sites": [["Mn", "1a", 0, 0, 0], ["Mn", "1d", 0.5, 0, 0], ["Mn", "1f", 0, 0.5, 0.5], ["Mn", "4o", 0.2496, 0.2496, 0.7507], ["Cr", "1h", 0.5, 0.5, 0.5], ["O", "2m", 0.0283, 0, 0.765], ["O", "2m", 0.47, 0, 0.7651], ["O", "2n", 0.0289, 0.5, 0.7353], ["O", "2n", 0.4683, 0.5, 0.7365], ["O", "4o", 0.2488, 0.2794, 0.5161], ["O", "4o", 0.2499, 0.2207, 0.9859]], "relaxed_in": "r²SCAN+U (U = 1.7 eV on Mn and 1 eV on Cr)", "starting_structure": "a calculated one from the Materials Project"}, "ground_state": {"method": "r²SCAN+U", "program": "dft", "energy_above_hull_meV_per_atom": 93, "band_gap_eV": 0.71, "magnetic_order": "ferromagnetic"}, "run_times": {"this_property": ["HSE06 single point with band energies (24 atoms, 36 k-points, bands at 7 k-points, spin-polarised): 96 s on 16 vCPUs (AMD EPYC)."]}}